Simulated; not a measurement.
{"formula": "CuAu4Al3", "space_group": "I4/mmm", "property": "optical response and colour of a metal", "method": {"name": "r²SCAN", "program": "dft", "known_error": "In our tests on 21 metals, its reflectance near 633 nm missed the measured one by 4 percentage points in the median, but by 19 to 28 in copper, TiN and AuAl₂, and in an earlier test by 38 in VN."}, "notes": ["The spectrum is that of independent particles, without local fields or spin–orbit coupling. The free electrons' damping isn't calculated, but taken as 0.1 eV. The transitions between bands are smeared by 0.1 eV, and their lifetimes, which would smooth peaks and dips, are left out.", "A reflectance is a flat surface's at normal incidence, and the colour is that of its mirror reflection in daylight. They and ε are means over polarisations. The film is free-standing and has that mean ε, and the sunlight is AM1.5G. The sphere is far smaller than the wavelength, and a value for a range is a mean over photon energy.", "r²SCAN puts the filled d bands of Au too high, so any transitions from them begin too low, in a true metal by some tenths of an eV.", "The lowest plasmon is taken as the first energy at which ε₁ rises through zero with an ε₂ under 2, or under 5 if that zero is sharp. The strongest peak of energy loss can lie far higher. Over 8 eV ε₁ often grazes zero, so the plasmon can be many eV wide, and another zero could have counted. Its energy hasn't been tested against measurement."], "values": {"unscreened_plasma_energy_of_free_electrons_eV": 7.24, "least_unscreened_plasma_energy_over_polarisations_eV": 6.08, "polarisation_of_plasmon_and_onset": "across c", "lowest_plasmon_eV": 16.21, "interband_onset_eV": null, "reflectance_percent": {"450 nm": 72, "550 nm": 73, "633 nm": 71, "650 nm": 72}, "permittivity_at_633_nm": {"ε1": -16, "ε2": 24}, "interband_ε2": {"0.5 eV": 78, "0.75 eV": 49, "1 eV": 37, "1.25 eV": 27, "1.5 eV": 28, "2 eV": 23, "3 eV": 9.0, "5 eV": 3.3}, "plasmonic_quality_−ε1/ε2_at_633_nm": 0.68, "colour_CIELAB": {"L*": 88, "a*": -1, "b*": 0, "C*": 1}, "sunlight_absorbed_by_an_opaque_piece_percent": 24, "daylight_through_a_10_nm_film_percent": 17, "width_of_hyperbolic_range_eV": 0.0, "absorption_of_a_small_sphere_in_water_um2_per_um3": {"400 to 700 nm": 12, "700 to 1350 nm": 3.1}, "mean_interband_ε2_from_800_to_2500_nm": 40}, "structure": {"cell": {"a": 4.532, "c": 12.121}, "sites": [["Cu", "2a", 0, 0, 0], ["Au", "8g", 0, 0.5, 0.1256], ["Al", "2b", 0, 0, 0.5], ["Al", "4e", 0, 0, 0.2445]], "relaxed_in": "r²SCAN", "starting_structure": "a calculated one from the Alexandria database"}, "ground_state": {"method": "r²SCAN", "program": "dft", "energy_above_hull_meV_per_atom": 68, "magnetic_order": "none"}, "notes_on_the_results": {"notes": ["The free electrons' plasma energy is 7.24 eV (7.8 across c and 6.1 along c). The plasmon is given for light polarised across c, where the crystal conducts best. That polarisation's ε₁ first rises through zero at 6.42 eV, but with an ε₂ of 3.5 that is too damped to count as a plasmon. With such a loss a zero counts only if its width is under a fifth of its energy, and this one's width is 4.45 eV. The lowest zero that is sharp, or has little loss, is the plasmon at 16.21 eV.", "For light polarised across c, the ε₂ of the transitions between bands is already over 1 at 0.3 eV, the lowest energy that is looked at, so no onset is given. A clear window, in which it stays under 1 just above the plasmon, is looked for only where the plasmon lies under 5 eV.", "At 633 nm, depending on the polarisation, it reflects 74% across c and 66% along c, a contrast of 9 points by the unrounded values.", "Between 0.5 and 5 eV, a small sphere of it in water absorbs with its most prominent peak at 4.84 eV, where its cross-section for each volume is 135 μm² per μm³ and ε is −2.6 + 3.4i for the polarisation that absorbs most. The sphere's plasmon needs ε₁ near −3.5 and a small ε₂."]}, "run_times": {"this_property": ["r²SCAN single point with independent-particle optics (8 atoms, 512 k-points, 93 bands, k·p interpolation between the k-points): 66 s on 4 vCPUs (AMD EPYC)."]}}